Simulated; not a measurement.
{"material": "amorphous SiO₂/largely crystalline HfO₂ with an oxide layer of 50% Al and 50% Zr", "family": "dipole layers between amorphous silica and largely crystalline hafnia", "design": {"dopant": "Al", "codopant": "Zr", "share": 50}, "added_cations_1e14_per_cm2": {"Al": 3.63, "Zr": 3.63}, "method": "Learned potentials made this structure. NEP89 quenched the two films, and PET-MAD relaxed them, and then, with every mass set to 25 u, melted the middle of the stack at 5000 K, held it at 3200 K for 4.5 ps, cooled it to 1400 K in 9 ps and then to 100 K, and relaxed it. r²SCAN at 500 eV (PAW, Γ point, dipole correction) then relaxed it for up to 12 steps, towards 0.12 eV/Å. Atoms tagged 0 stayed where the potentials put them, and those tagged 2 moved as one body. The undoped stacks' and crystalline oxides' values were calculated beforehand in the DFT code, with the same PAW files. A threshold shift is the vacuum step of a blank, which is the same stack with a layer of HfO₂, less this stack's.", "check_against_measurements": "This method missed its check: for six elements, differences between mean shifts were 0.32 V off, where 0.25 was allowed and predicting no change gives 0.44. That supports a large change's direction, and not its size. The other quantities are unchecked. Measured with Al alone, in other stacks: +40 mV for each 10¹⁴/cm² (Suarez-Segovia et al., IEEE Electron Device Letters), and +0.12 V for 0.56 nm of its oxide (Zheng et al., IEEE Transactions on Electron Devices, 2022). No measured shift was compared for Zr.", "limits": "There is no silicon channel, gate metal or fixed charge, and the layer was put at the interface by hand. The potentials have no explicit long-range electrostatics. PET-MAD's energies favour large dipoles more than r²SCAN's do, so it probably exaggerates differences between layers. The slab's free faces can set its gap. The melt's height is fixed by an assumed volume for each oxide, which the added thickness mostly repeats.", "note": "This is one small glass. Its step scatters from glass to glass by 0.6 to 1.2 V, depending on the layer, so only the mean of many is a prediction. A state's shares are as the DFT code divides it among the atoms, and another division would give other shares.", "zero_of_the_shifts": "The blank only adds HfO₂ to HfO₂, which should shift nothing, yet its vacuum step lies 0.26 ± 0.05 V from that of the stack with no layer, for an unknown cause. So the zero of these shifts is unsure by about that much, and those from the blank were mostly more negative than the measured ones.", "threshold_shift_of_all_cells_V": {"mean": 0.092, "standard_error": 0.076, "cells": 128, "mean_from_the_stack_with_no_layer": 0.357}, "r2SCAN": {"vacuum_step_hafnia_less_silica_eV": -2.364, "slab_gap_eV": 3.688, "highest_filled_state_shares": {"Si": 0.03, "O": 0.95, "Hf": 0.0, "Al": 0.02, "Zr": 0.0}, "lowest_empty_state_shares": {"Si": 0.0, "O": 0.39, "Hf": 0.59, "Al": 0.0, "Zr": 0.01}, "threshold_shift_V": 0.282, "largest_force_left_eV_per_angstrom": 0.053, "dopants": {"Al": {"effective_coordination_number": 4.33, "oxygen_bond_angstrom": 1.807, "share_of_its_oxygens_on_Si": 0.33, "share_of_its_oxygens_on_Hf": 0.53}, "Zr": {"effective_coordination_number": 5.35, "oxygen_bond_angstrom": 2.095, "share_of_its_oxygens_on_Si": 0.25, "share_of_its_oxygens_on_Hf": 0.7}}, "Si_O_Si_bridges": 42, "oxygens_on_one_Si": 12, "O_O_bonds": 0}, "structure_from_the_learned_potentials": {"cell_angstrom": [10.5, 10.5, 29.0], "elements": "Si Si Si O O Si O Si O O O O O Si O Si O Si O O O Si O O Si O O O O O Si Si Si O Si Si O Si O O O O Si O Si O O O O O Si Si O O O Si Si O O O Si O O Si O O O O O O O O Hf O O O Hf O O O O O O O O O O O Hf Hf O O O O Hf O Hf Hf Hf Hf Hf O O O O Hf O Hf O Hf Hf O O O O Hf O O Hf O Hf Hf Hf O O Hf Hf O Hf Hf O O O O Hf O O O O O O O O O O Al O Al Al O O O O O Zr Zr Al Zr O O O O O O O Zr", "tags": "1000001001111010101000100000111111001100000110100011111111101111011010001222122122122221111112211121212112121222112111222112211122122121112212211111111111111111111111", "positions_angstrom": [[6.498, 2.886, 16.605], [4.351, 6.326, 8.905], [2.448, 8.462, 8.056], [2.838, 4.144, 6.216], [7.627, 9.33, 5.358], [5.653, 1.527, 7.806], [5.459, 0.4, 8.949], [7.677, 0.293, 6.053], [6.146, 0.677, 6.486], [9.655, 1.052, 15.848], [8.418, 7.458, 12.374], [4.093, 6.18, 10.529], [2.339, 7.731, 12.279], [7.079, 5.138, 6.158], [8.729, 10.046, 11.945], [1.261, 4.443, 6.466], [1.831, 5.081, 10.376], [0.442, 7.311, 6.407], [4.354, 9.046, 10.736], [1.574, 8.473, 6.673], [0.241, 3.421, 5.665], [9.214, 2.897, 5.981], [8.692, 4.94, 12.068], [8.537, 1.519, 5.322], [8.112, 7.9, 5.988], [5.745, 7.101, 8.747], [7.882, 7.853, 7.609], [10.353, 6.924, 7.858], [10.03, 3.615, 10.326], [0.658, 0.011, 11.238], [0.015, 7.678, 9.338], [9.65, 10.301, 10.629], [8.819, 6.347, 11.289], [10.237, 6.648, 10.557], [7.291, 6.694, 8.598], [4.309, 4.074, 6.895], [4.566, 8.077, 13.26], [8.497, 8.922, 13.076], [3.362, 9.729, 8.404], [4.557, 2.524, 7.207], [8.149, 4.062, 5.597], [8.451, 0.153, 7.47], [8.473, 1.536, 8.339], [9.595, 8.987, 9.666], [4.196, 10.257, 9.671], [7.405, 5.312, 7.75], [1.507, 8.277, 9.358], [3.285, 7.091, 7.97], [7.002, 2.208, 8.409], [9.685, 7.836, 5.554], [3.582, 8.744, 12.134], [9.775, 3.701, 11.966], [7.786, 6.461, 10.073], [2.987, 5.234, 12.941], [9.319, 2.456, 12.913], [1.583, 0.451, 12.506], [2.862, 2.318, 10.887], [9.088, 1.059, 9.778], [2.081, 1.972, 12.272], [4.376, 4.826, 8.329], [3.153, 5.089, 11.307], [0.785, 6.179, 14.198], [1.829, 2.569, 9.677], [0.963, 3.942, 9.614], [0.984, 4.418, 8.086], [3.625, 0.985, 10.498], [2.947, 10.123, 12.72], [9.368, 2.627, 7.579], [0.43, 10.26, 17.727], [7.318, 6.586, 5.424], [1.026, 5.926, 5.828], [5.529, 4.662, 5.969], [9.318, 1.227, 17.94], [3.803, 6.484, 21.856], [6.29, 1.238, 23.615], [3.803, 9.984, 21.857], [6.535, 3.086, 19.669], [6.333, 6.485, 21.658], [1.086, 6.48, 21.679], [10.192, 5.023, 16.392], [6.29, 4.736, 23.612], [3.491, 1.23, 23.675], [5.477, 6.41, 17.802], [8.73, 8.232, 23.678], [1.045, 4.731, 23.635], [6.29, 8.241, 23.608], [9.06, 2.977, 21.863], [9.917, 8.069, 16.543], [6.789, 10.117, 19.563], [1.248, 10.102, 19.578], [4.388, 6.496, 15.297], [0.14, 3.004, 17.857], [7.952, 3.13, 17.369], [6.332, 9.991, 21.654], [2.342, 6.482, 23.258], [7.624, 6.543, 14.958], [1.791, 6.601, 19.549], [9.319, 4.781, 18.293], [10.178, 1.229, 22.158], [6.038, 7.683, 14.646], [7.583, 9.982, 23.243], [7.773, 4.655, 19.666], [1.087, 9.982, 21.677], [6.458, 1.362, 16.078], [0.125, 6.406, 18.585], [2.342, 2.98, 23.258], [8.143, 6.453, 17.996], [10.175, 4.729, 22.161], [7.643, 8.214, 19.792], [7.583, 6.482, 23.245], [2.342, 9.982, 23.259], [9.059, 9.98, 21.861], [10.268, 4.35, 20.037], [10.373, 1.208, 19.881], [6.335, 2.98, 21.655], [1.351, 3.136, 19.598], [5.323, 10.165, 18.2], [5.189, 1.382, 20.025], [7.583, 2.979, 23.244], [3.49, 8.232, 23.674], [4.921, 4.734, 22.139], [4.175, 5.075, 16.681], [6.578, 6.367, 19.519], [1.087, 2.976, 21.676], [3.806, 2.983, 21.859], [9.23, 8.087, 18.474], [3.891, 1.639, 18.267], [2.997, 6.469, 17.859], [4.92, 8.235, 22.137], [4.922, 1.234, 22.138], [0.005, 8.47, 20.025], [1.046, 8.233, 23.635], [8.729, 4.729, 23.676], [0.665, 4.183, 12.513], [10.176, 8.232, 22.16], [5.291, 4.742, 20.063], [7.753, 1.424, 19.414], [0.851, 3.086, 14.918], [1.046, 1.233, 23.635], [8.732, 1.228, 23.677], [2.378, 4.773, 19.902], [9.06, 6.481, 21.866], [3.489, 4.733, 23.673], [2.443, 1.276, 19.572], [3.739, 0.713, 16.574], [10.181, 1.905, 14.347], [5.424, 2.976, 17.93], [1.194, 3.794, 16.501], [5.356, 0.049, 16.403], [0.713, 0.476, 13.891], [5.124, 8.036, 19.874], [2.59, 8.613, 19.171], [2.011, 8.629, 15.309], [9.718, 8.703, 14.152], [9.577, 6.59, 15.226], [2.658, 7.072, 14.172], [1.564, 4.484, 13.92], [0.371, 9.667, 15.608], [5.387, 8.823, 16.142], [8.308, 9.927, 18.07], [7.129, 9.169, 13.876], [2.47, 4.793, 15.576], [3.814, 3.589, 11.143], [2.676, 3.276, 17.674], [5.764, 4.056, 15.793], [4.309, 8.086, 18.039]]}, "structure_after_r2SCAN": {"cell_angstrom": [10.5, 10.5, 29.0], "elements": "Si Si Si O O Si O Si O O O O O Si O Si O Si O O O Si O O Si O O O O O Si Si Si O Si Si O Si O O O O Si O Si O O O O O Si Si O O O Si Si O O O Si O O Si O O O O O O O O Hf O O O Hf O O O O O O O O O O O Hf Hf O O O O Hf O Hf Hf Hf Hf Hf O O O O Hf O Hf O Hf Hf O O O O Hf O O Hf O Hf Hf Hf O O Hf Hf O Hf Hf O O O O Hf O O O O O O O O O O Al O Al Al O O O O O Zr Zr Al Zr O O O O O O O Zr", "tags": "1000001001111010101000100000111111001100000110100011111111101111011010001222122122122221111112211121212112121222112111222112211122122121112212211111111111111111111111", "positions_angstrom": [[6.325, 3.231, 16.48], [4.351, 6.326, 8.905], [2.448, 8.462, 8.056], [2.838, 4.144, 6.216], [7.627, 9.33, 5.358], [5.653, 1.527, 7.806], [5.456, 0.416, 8.963], [7.677, 0.293, 6.053], [6.146, 0.677, 6.486], [9.534, 1.296, 15.806], [8.427, 7.524, 12.417], [4.077, 6.221, 10.525], [2.219, 7.84, 12.243], [7.079, 5.138, 6.158], [8.6, 10.114, 11.829], [1.261, 4.443, 6.466], [1.797, 5.154, 10.34], [0.442, 7.311, 6.407], [4.31, 9.114, 10.754], [1.574, 8.473, 6.673], [0.241, 3.421, 5.665], [9.214, 2.897, 5.981], [8.678, 5.035, 12.096], [8.537, 1.519, 5.322], [8.112, 7.9, 5.988], [5.745, 7.101, 8.747], [7.882, 7.853, 7.609], [10.353, 6.924, 7.858], [9.932, 3.732, 10.265], [0.606, 0.052, 11.292], [0.014, 7.71, 9.324], [9.636, 10.338, 10.599], [8.808, 6.429, 11.298], [10.221, 6.717, 10.57], [7.291, 6.694, 8.598], [4.309, 4.074, 6.895], [4.45, 8.12, 13.232], [8.359, 9.05, 12.997], [3.362, 9.729, 8.404], [4.557, 2.524, 7.207], [8.149, 4.062, 5.597], [8.451, 0.153, 7.47], [8.473, 1.536, 8.339], [9.61, 9.036, 9.628], [4.17, 10.302, 9.663], [7.405, 5.312, 7.75], [1.51, 8.292, 9.358], [3.285, 7.091, 7.97], [7.002, 2.208, 8.409], [9.685, 7.836, 5.554], [3.488, 8.818, 12.114], [9.706, 3.77, 11.905], [7.769, 6.52, 10.091], [2.901, 5.348, 12.908], [9.233, 2.541, 12.859], [1.537, 0.535, 12.534], [2.827, 2.37, 10.893], [9.122, 1.118, 9.766], [2.087, 2.027, 12.295], [4.376, 4.826, 8.329], [3.108, 5.152, 11.284], [0.604, 6.315, 14.02], [1.734, 2.611, 9.74], [0.91, 4.0, 9.617], [0.984, 4.418, 8.086], [3.57, 1.044, 10.449], [2.891, 10.191, 12.758], [9.368, 2.627, 7.579], [0.188, 10.447, 17.696], [7.318, 6.586, 5.424], [1.026, 5.926, 5.828], [5.529, 4.662, 5.969], [9.145, 1.542, 17.868], [3.659, 6.853, 21.758], [6.146, 1.606, 23.517], [3.659, 10.352, 21.76], [6.373, 3.435, 19.562], [6.189, 6.853, 21.56], [0.942, 6.849, 21.581], [10.038, 5.333, 16.303], [6.146, 5.104, 23.514], [3.347, 1.599, 23.578], [5.333, 6.734, 17.736], [8.586, 8.6, 23.58], [0.901, 5.099, 23.537], [6.146, 8.609, 23.51], [8.916, 3.346, 21.766], [9.671, 8.303, 16.426], [6.601, 10.431, 19.446], [1.103, 10.434, 19.498], [4.196, 6.796, 15.365], [-0.006, 3.324, 17.776], [7.776, 3.458, 17.253], [6.188, 10.36, 21.556], [2.198, 6.85, 23.161], [7.46, 6.722, 14.929], [1.614, 6.978, 19.46], [9.166, 5.139, 18.198], [10.034, 1.597, 22.06], [5.874, 7.861, 14.644], [7.439, 10.351, 23.145], [7.613, 4.984, 19.561], [0.943, 10.351, 21.58], [6.256, 1.705, 15.964], [-0.024, 6.758, 18.472], [2.198, 3.348, 23.16], [7.988, 6.813, 17.962], [10.031, 5.097, 22.063], [7.528, 8.58, 19.734], [7.439, 6.85, 23.147], [2.198, 10.35, 23.161], [8.916, 10.348, 21.764], [10.118, 4.708, 19.935], [10.214, 1.536, 19.793], [6.191, 3.349, 21.558], [1.215, 3.504, 19.499], [5.127, 10.565, 18.075], [5.017, 1.741, 19.931], [7.439, 3.347, 23.146], [3.346, 8.6, 23.577], [4.777, 5.102, 22.041], [3.984, 5.318, 16.703], [6.444, 6.731, 19.43], [0.943, 3.344, 21.578], [3.662, 3.351, 21.762], [9.089, 8.457, 18.376], [3.762, 1.933, 18.154], [2.847, 6.794, 17.815], [4.776, 8.604, 22.039], [4.779, 1.602, 22.04], [-0.119, 8.788, 19.951], [0.902, 8.601, 23.538], [8.585, 5.097, 23.578], [0.642, 4.171, 12.411], [10.032, 8.6, 22.063], [5.137, 5.1, 19.968], [7.575, 1.762, 19.314], [0.738, 3.312, 14.882], [0.903, 1.602, 23.538], [8.589, 1.596, 23.579], [2.208, 5.145, 19.824], [8.916, 6.849, 21.768], [3.345, 5.101, 23.576], [2.272, 1.62, 19.414], [3.542, 1.046, 16.446], [10.114, 2.086, 14.303], [5.246, 3.336, 17.823], [1.022, 4.124, 16.418], [5.163, 0.379, 16.261], [0.657, 0.647, 13.91], [5.012, 8.455, 19.741], [2.451, 8.972, 19.066], [1.811, 8.748, 15.307], [9.575, 8.944, 14.087], [9.417, 6.84, 15.033], [2.498, 7.201, 14.155], [1.443, 4.651, 13.82], [0.214, 9.865, 15.583], [5.235, 9.147, 16.054], [8.087, 10.264, 17.957], [6.961, 9.283, 13.744], [2.301, 5.128, 15.493], [3.767, 3.651, 11.14], [2.545, 3.661, 17.579], [5.575, 4.405, 15.694], [4.146, 8.397, 17.894]]}, "run_times": ["melt and quench of 2 cells with the learned potential PET-MAD, 64 runs (166 atoms): 2,160 to 4,729 s each on 4 vCPUs (Intel Xeon).", "r²SCAN relaxation, 128 runs (166 atoms): 83 to 837 s each on 16 vCPUs (AMD EPYC, Intel Xeon).", "HSE06 single point, 4 runs (166 atoms): 379 to 714 s each on 16 vCPUs (AMD EPYC, Intel Xeon)."]}